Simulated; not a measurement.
{"formula": "Ge8Se7S", "space_group": "P-1", "property": "Seebeck coefficient against doping and temperature", "of": {"carriers": "holes"}, "method": {"name": "Boltzmann equation at a constant relaxation time, on r²SCAN's bands with spin–orbit coupling and without rVV10", "program": "The DFT code and BoltzTraP2 26.3.1"}, "notes": ["BoltzTraP2 interpolated the bands from 761 k-points that symmetry leaves distinct, and misses further points near the edges by about 6 meV.", "Each mass is that of one parabolic band with as many holes and the same conductivity or Seebeck coefficient. Those are of the holes alone, and count the undoped crystal's own among them.", "The values without an axis are for grains of all orientations side by side. In so low a symmetry the axes are the conductivity's principal ones, which are found anew at each doping and temperature.", "While one sign of carrier conducts, the coefficient depends on how the relaxation time changes with energy, and not on its length. The second set of values has scattering in proportion to the density of states, which in doped crystals missed measurements by more, nearly always falling short, and sometimes had the wrong sign.", "Doping only moves the Fermi level in the static crystal's bands, which is crude at 10²¹ per cm³. Phonon drag and polarons are left out, and whether the crystal can be so doped or so heated isn't calculated."], "caution": "Some of these results are doubtful; see the notes after them.", "structure": {"cell": {"a": 8.805, "b": 8.805, "c": 11.539, "alpha": 73.81, "beta": 73.65, "gamma": 62.17}, "sites": [["Ge", "2i", 0.088, 0.2162, 0.1227], ["Ge", "2i", 0.0898, 0.4721, 0.6256], ["Ge", "2i", 0.1533, 0.0244, 0.8768], ["Ge", "2i", 0.1587, 0.7781, 0.3762], ["Ge", "2i", 0.3332, 0.7267, 0.6297], ["Ge", "2i", 0.3495, 0.4641, 0.1214], ["Ge", "2i", 0.4004, 0.2845, 0.8785], ["Ge", "2i", 0.409, 0.0274, 0.3754], ["Se", "2i", 0.0305, 0.5211, 0.1459], ["Se", "2i", 0.1023, 0.0964, 0.3512], ["Se", "2i", 0.1471, 0.1537, 0.6481], ["Se", "2i", 0.2808, 0.7701, 0.1469], ["Se", "2i", 0.358, 0.3437, 0.3496], ["Se", "2i", 0.3936, 0.4076, 0.6505], ["Se", "2i", 0.4698, 0.9778, 0.8529], ["S", "2i", 0.2156, 0.7361, 0.8467]], "relaxed_in": "r²SCAN+rVV10", "starting_structure": "an ordered model of a disordered alloy, made by putting other elements into a structure from the Materials Project or the Crystallography Open Database and relaxing it with the learned potential PET-OMat"}, "values": {"net_doping_per_cm3": [1e+18, 1e+19, 1e+20, 1e+21], "seebeck_coefficient_microvolt_per_K": {"300 K": [531, 335, 161, 41], "600 K": [636, 438, 247, 86], "900 K": [555, 492, 298, 124]}, "seebeck_coefficient_with_scattering_by_density_of_states_microvolt_per_K": {"300 K": [473, 278, 105, 12], "600 K": [562, 365, 176, 38], "900 K": [427, 418, 227, 69]}, "seebeck_coefficient_by_axis_microvolt_per_K": {"best conducting": {"300 K": [519, 323, 149, 48], "600 K": [626, 428, 239, 81], "900 K": [508, 481, 288, 111]}, "second": {"300 K": [546, 350, 176, 42], "600 K": [647, 449, 255, 86], "900 K": [585, 496, 300, 119]}, "third": {"300 K": [545, 348, 170, 25], "600 K": [643, 446, 252, 96], "900 K": [614, 508, 314, 152]}}, "conductivity_over_relaxation_time_1e18_per_ohm_m_s": {"300 K": [0.027, 0.27, 2.8, 25], "600 K": [0.027, 0.27, 2.7, 22], "900 K": [0.028, 0.25, 2.4, 20]}, "conductivity_over_relaxation_time_by_axis_1e18_per_ohm_m_s": {"best conducting": {"300 K": [0.044, 0.43, 4.2, 35], "600 K": [0.04, 0.39, 3.9, 31], "900 K": [0.04, 0.34, 3.4, 27]}, "second": {"300 K": [0.021, 0.21, 2.3, 23], "600 K": [0.023, 0.23, 2.4, 21], "900 K": [0.024, 0.22, 2.2, 19]}, "third": {"300 K": [0.017, 0.17, 1.8, 16], "600 K": [0.018, 0.18, 1.8, 15], "900 K": [0.019, 0.17, 1.7, 15]}}, "undoped_seebeck_coefficient_microvolt_per_K": {"600 K": -558, "900 K": -363}, "undoped_seebeck_coefficient_with_scattering_by_density_of_states_microvolt_per_K": {"600 K": -702, "900 K": -437}, "undoped_seebeck_coefficient_by_axis_microvolt_per_K": {"best conducting": {"600 K": -676, "900 K": -434}, "second": {"600 K": -366, "900 K": -297}, "third": {"600 K": -297, "900 K": -215}}, "undoped_conductivity_over_relaxation_time_1e18_per_ohm_m_s": {"600 K": 0.00028, "900 K": 0.017}, "undoped_conductivity_over_relaxation_time_by_axis_1e18_per_ohm_m_s": {"best conducting": {"600 K": 0.00054, "900 K": 0.03}, "second": {"600 K": 0.00017, "900 K": 0.013}, "third": {"600 K": 0.00012, "900 K": 0.0088}}, "undoped_carriers_of_each_sign_per_cm3": {"600 K": 2500000000000000.0, "900 K": 1.9e+17}, "fermi_level_below_the_valence_band_top_eV": {"300 K": [-0.09, -0.03, 0.05, 0.22], "600 K": [-0.24, -0.12, 0.01, 0.21], "900 K": [-0.42, -0.24, -0.06, 0.18]}, "conductivity_mass_in_electron_masses": {"300 K": [1.0, 1.0, 1.0, 1.1], "600 K": [1.0, 1.0, 1.0, 1.3], "900 K": [1.1, 1.1, 1.2, 1.4]}, "seebeck_mass_in_electron_masses": {"300 K": [1.3, 1.3, 1.5, 1.4], "600 K": [1.5, 1.5, 1.5, 1.5], "900 K": [1.5, 1.5, 1.6, 1.6]}, "highest_power_factor_over_relaxation_time_1e10_W_per_m_K2_s": {"300 K": 9.0, "600 K": 21, "900 K": 33}, "doping_at_that_power_factor_per_cm3": {"300 K": 3e+20, "600 K": 4e+20, "900 K": 6e+20}, "seebeck_coefficient_at_that_power_factor_microvolt_per_K": {"300 K": 99, "600 K": 150, "900 K": 160}, "with_a_coefficient_of_at_least_100_microvolt_per_K": {"highest_power_factor_over_relaxation_time_1e10_W_per_m_K2_s": {"300 K": 9.0}, "doping_at_that_power_factor_per_cm3": {"300 K": 3e+20}, "seebeck_coefficient_at_that_power_factor_microvolt_per_K": {"300 K": 101}}, "gap_of_these_bands_eV": 1.08}, "ground_state": {"method": "r²SCAN+rVV10", "program": "dft", "energy_above_hull_meV_per_atom": 30, "magnetic_order": "none"}, "notes_on_the_results": {"notes": ["The undoped crystal's own electrons and holes change the coefficient by 10 μV/K or more up to 10¹⁸ per cm³ at 900 K, and the second set's often at heavier doping and lower temperature too. Those values hang on the gap, and on giving electrons and holes the same relaxation time. r²SCAN usually makes a gap too narrow. HSE06 gives these bands a gap of 1.39 eV.", "The bands have a gap of 1.08 eV, against a gap of 1.09 eV without spin–orbit coupling.", "Within 0.3 eV of their top, the valence bands have maxima at Γ (one valley), at a point near k = (0.31, −0.31, 0) (2 valleys, 0.09 eV lower), at a point near k = (0.38, 0.58, 0.47) (2 valleys, 0.27 eV lower), at a point near k = (0.46, 0.19, 0) (2 valleys, 0.27 eV lower) and further off at other points. Here k is in the reciprocal axes of the conventional cell. Valleys with a barrier of under 15 meV between them count as one.", "The undoped values hang on the gap, and the coefficient above all on the assumption that electrons and holes have the same relaxation time. At 600 K they hold only for a perfect crystal, since a real one's defects can outnumber so few carriers. At 600 K the coefficient can be tens of μV/K off, since the sums count no state over 18 kT from the Fermi level. At 300 K the gap is too wide for the sums to give them.", "The highest power factor is sought among the dopings of 10¹⁷ to 10²¹ per cm³ that give the coefficient the carriers' own sign, and leave the Fermi level within 0.5 eV of the gap. At 300 K its coefficient is under 100 μV/K in size, so the carriers' own conduction of heat would leave a poor thermoelectric.", "The remaining notes are on the crystal's structure and ground state.", "At its size, the gap in r²SCAN+rVV10 is typically 20 to 40% too narrow, by our tests, and can be under half the real one."], "on_the_method": {"known_error": "In our only tests with gaps over 1 eV in r²SCAN, on three oxides and TiCoSb, whose gaps reach 2.2 eV, it fell short of all 14 measured coefficients, typically by a third."}}, "run_times": {"this_property": ["r²SCAN single point, 2 runs (32 atoms): 56 s (18 k-points) and 95 s (60 k-points) on 4 vCPUs (Intel Xeon).", "r²SCAN single point with band energies (32 atoms, 18 k-points, bands at 68 k-points): 4 s on one H100 GPU.", "r²SCAN single point with band energies (32 atoms, 18 k-points, bands at 52 k-points): 77 s on 4 vCPUs (Intel Xeon 6975P-C).", "r²SCAN+SOC single point with band energies, 12 runs (32 atoms, 18 k-points): from 2.4 min (bands at 31 k-points) to 3.9 min (bands at 66 k-points) on 16 vCPUs (AMD EPYC), summing to 39 min.", "BoltzTraP2, band interpolation and Boltzmann transport (32 atoms, 20 bands, 761 irreducible k-points): 25 s on 4 vCPUs (Intel Xeon).", "BoltzTraP2, band interpolation and search for valleys (32 atoms, 20 bands, 761 irreducible k-points): 18 s on 4 vCPUs (Intel Xeon).", "Together these used 11 vCPU-hours and 4 s of an H100."]}}